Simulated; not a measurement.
{"formula": "RbV5S8", "space_group": "Cm", "property": "magnetic ordering temperature, exchange couplings and magnons", "method": {"name": "r²SCAN fit to collinear orders' energies, with a classical Monte Carlo", "program": "The DFT code and UppASD 6.0.2", "known_error": "On insulators in our tests, it came within a quarter of the measured ordering temperature for 8 of 17, and was mostly too high."}, "notes": ["These values belong to the calculated collinear order, which may well not be the real one, and another order would have others.", "The couplings are from the energies of collinear orders, with the relaxed crystal held. 23 runs were made, in cells of up to 28 atoms. The k-meshes have 36 to 96 points.", "In a ferrimagnet the Curie–Weiss temperature describes only the susceptibility far above the transition, and says little about the transition itself.", "The Curie–Weiss temperature is much rougher than an ordering temperature, and can have the wrong sign where couplings compete.", "A coupling's neighbours are the number of such pairs that an atom of its first site has, on average.", "The model lacks the coupling between spins two steps apart along a row of neighbours that repeats every 3.51 Å. Where other fits of ours had such a coupling, it made 23 of 149 otherwise stable orders unstable, so a spiral isn't ruled out for the crystal.", "With the same couplings, quantum spins S would have mean-field and Curie–Weiss temperatures (S + 1)/S times as large as these classical ones.", "An element's sites are numbered as they come in the structure.", "The remaining notes are on the crystal's structure and ground state.", "r²SCAN can choose the wrong magnetic order, or give one to a crystal that really has none."], "caution": "Some of these results are doubtful; see the notes after them.", "structure": {"cell": {"a": 17.731, "b": 3.512, "c": 8.651, "beta": 105.04}, "sites": [["Rb", "2a", 0, 0, 0], ["V", "2a", 0.1527, 0, 0.4888], ["V", "2a", 0.214, 0, 0.856], ["V", "2a", 0.508, 0, 0.498], ["V", "2a", 0.7913, 0, 0.1542], ["V", "2a", 0.8438, 0, 0.5225], ["S", "2a", 0.0764, 0, 0.6681], ["S", "2a", 0.2606, 0, 0.3424], ["S", "2a", 0.3387, 0, 0.0165], ["S", "2a", 0.4163, 0, 0.6743], ["S", "2a", 0.5883, 0, 0.3219], ["S", "2a", 0.666, 0, 0.9922], ["S", "2a", 0.7388, 0, 0.6644], ["S", "2a", 0.9263, 0, 0.3445]], "relaxed_in": "r²SCAN", "starting_structure": "a calculated one from the Materials Project"}, "values": {"curie_temperature_K": 259, "mean_field_temperature_K": 564, "curie_weiss_temperature_K": 356, "model_keeps_the_order": true, "magnon_bandwidth_meV": 290, "spin_wave_stiffness_meV_Å2": 762, "exchange_stiffness_pJ_per_m": 2.3, "mean_spins_with_what_they_induce_μB": {"V3": 2.0, "V1": 2.0, "V5": 2.0, "V2": 2.0, "V4": 2.0}, "chief_couplings": [{"pair": "V5–V4", "distance_Å": 3.08, "neighbours": 1, "spins": "parallel", "J_meV": 12.3}, {"pair": "V3–V1", "distance_Å": 3.13, "neighbours": 2, "spins": "parallel", "J_meV": 55.5}, {"pair": "V2–V4", "distance_Å": 3.13, "neighbours": 2, "spins": "parallel", "J_meV": 67.8}, {"pair": "V3–V5", "distance_Å": 3.45, "neighbours": 2, "spins": "opposed", "J_meV": -7.9}, {"pair": "V3–V3", "distance_Å": 3.51, "neighbours": 2, "spins": "parallel", "J_meV": -13.5}, {"pair": "V1–V1", "distance_Å": 3.51, "neighbours": 2, "spins": "parallel", "J_meV": 19.1}, {"pair": "V5–V5", "distance_Å": 3.51, "neighbours": 2, "spins": "parallel", "J_meV": 23.6}, {"pair": "V1–V5", "distance_Å": 3.76, "neighbours": 2, "spins": "opposed", "J_meV": -8.7}, {"pair": "V3–V2", "distance_Å": 4.49, "neighbours": 2, "spins": "opposed", "J_meV": -8.4}, {"pair": "V3–V4", "distance_Å": 4.56, "neighbours": 2, "spins": "opposed", "J_meV": -4.2}]}, "ground_state": {"method": "r²SCAN", "program": "dft", "energy_above_hull_meV_per_atom": 0, "magnetic_order": "ferrimagnetic", "kind_of_order_is_decided_in_this_method": false}, "notes_on_the_results": {"notes": ["They are fitted to E = −Σ J e·e over pairs of unit vectors, so a positive J favours parallel spins. There are 17 couplings, out to 4.7 Å, which take in those of longer bonds. Of the couplings, 7 are too small to tell from none, and taken as none. The fit misses the energies by 2.8 meV per spin, where those energies span 120 meV per spin. With only 8 of the couplings it misses by 6.1, so the others may be standing in for something else, and the results are rough.", "All of one atom's couplings add up to: V3 +125, V1 +167, V5 +92.6, V2 +153, V4 +156 meV. In such a sum each counts as positive where it favours this order. In the model, parallel spins lie 23 meV per spin above this order, with the structure held.", "In the model this order is stable against every small turn, so no spiral, canting or other order lies lower.", "The magnons are from linear spin-wave theory without anisotropy. Their stiffness is the geometric mean of three principal values that run from 370 to 1200 meV Å².", "The remaining notes are on the crystal's structure and ground state.", "The crystal's relaxation began in space group C2/m with 14 atoms in the primitive cell, and didn't keep that symmetry.", "The magnetic order is undecided, since the order that was lowest in rougher runs has no final run on this structure.", "The pattern of the opposed spins is in doubt, since the order that was lowest in rougher runs seems to lack a change of structure by which the ground state gained.", "Against the structure on which the magnetic orders were first compared, the lowest one's relaxation shifts atoms by up to 0.13 Å.", "Calculated moments can open a gap as narrow as this crystal's in one that is really a metal, as r²SCAN's do in TaSe₂, though a real gap may also be wider."]}, "run_times": {"this_property": ["r²SCAN single point, 23 runs (spin-polarised): from 15 s (14 atoms, 96 k-points) to 97 s (28 atoms, 36 k-points) on 16 vCPUs (AMD EPYC), summing to 14 min.", "UppASD, classical Heisenberg Monte Carlo temperature scan with the model's ground state and spin waves (5 spins and 16 couplings per cell, supercells of some thousands of spins): 26 s on 16 vCPUs (AMD EPYC).", "Together these used 3.8 vCPU-hours."]}}